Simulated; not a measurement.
{"formula": "Fe6IrPt5", "space_group": "Immm", "property": "orbital make-up of the electronic states", "method": {"name": "r²SCAN, with Löwdin's projections of the states", "program": "our DFT code", "known_error": "In our tests on 61 crystals, our DFT code and VASP agreed within 0.05 eV on a centre and 1 point on a share nine times in ten, but another choice of orbitals often changes a share by 10 to 60% of itself, and typically moves a centre by 0.1 eV, or by 0.3 for an early metal's d and 0.7 for a metal's p."}, "notes": ["Our DFT code projects the states on free atoms' orbitals, made orthogonal by Löwdin's method, and our own script averages over energy, so counts and shares are approximate.", "A shell's centre is the mean energy of the middle 80% of its filled states, over all its element's atoms, and its marks are the means around their 10% and 90% points. Its count includes its share of the bonds, so a formally empty shell has one too.", "Energies are from the Fermi level, and states are counted down to −12 eV. A shell may have gaps between its marks, so its centre is a mean and needn't be a level. Weight in a distant band can pull a mark far out, and the centre too.", "Densities of states are of both spins, and are converged to about 5%, except beside narrow peaks and in dips. Those at the Fermi level are averaged over about 0.1 eV, so beside a steep edge they take in its tail.", "The rest of the states lies in shells that aren't named, such as most elements' outer s, or in no orbital, as between the atoms. Most metals' empty p shells aren't projected on, so their neighbours' counts and shares take in part of that weight.", "These states are calculated without spin–orbit coupling, which would split Ir 5d and Pt 5d.", "The remaining notes are on the crystal's structure and ground state.", "r²SCAN puts the magnetic metals Cr, Fe and Co too low in energy beside many of their compounds, so one that has been made can seem unstable, most of all where that element is among its competing phases.", "r²SCAN can give a metal moments that are too large, or that the real one lacks, and can choose the wrong order."], "structure": {"cell": {"a": 3.927, "b": 7.166, "c": 11.784}, "sites": [["Fe", "4g", 0, 0.2451, 0], ["Fe", "8l", 0, 0.2524, 0.3346], ["Ir", "2b", 0, 0.5, 0.5], ["Pt", "2c", 0.5, 0.5, 0], ["Pt", "4i", 0, 0, 0.167], ["Pt", "4j", 0.5, 0, 0.3339]], "relaxed_in": "r²SCAN", "starting_structure": "a calculated one from the Alexandria database"}, "values": {"filled_shells": {"Fe 3d": {"electrons_per_atom": 6.5, "centre_eV": -3.89, "lower_mark_eV": -6.0, "upper_mark_eV": -1.2}, "Ir 5d": {"electrons_per_atom": 8.1, "centre_eV": -3.4, "lower_mark_eV": -6.1, "upper_mark_eV": -1.3}, "Pt 5d": {"electrons_per_atom": 9.0, "centre_eV": -4.19, "lower_mark_eV": -6.4, "upper_mark_eV": -1.8}}, "states_at_the_fermi_level_per_eV_per_atom": 0.36, "mean_states_per_eV_per_atom_in_ranges_from_the_fermi_level": {"−1.5 to 0 eV": 0.56, "−0.3 to 0 eV": 0.46, "0 to 0.3 eV": 0.34, "0 to 1.5 eV": 1.27}, "shares_at_the_fermi_level_percent": {"Fe 3d": 58, "Pt 5d": 21, "Ir 5d": 7, "the rest": 15}, "states_at_the_fermi_level_per_eV_per_atom_of_its_element": {"Fe 3d": 0.41, "Ir 5d": 0.3, "Pt 5d": 0.18}}, "ground_state": {"method": "r²SCAN", "program": "our DFT code", "energy_above_hull_meV_per_atom": 13, "magnetic_order": "antiferromagnetic"}, "notes_on_the_results": {"notes": ["Within 1.5 eV of the Fermi level the density of states, per eV and atom and averaged over about 0.1 eV, is highest (2.29) at +1.05 eV. It stays above half of that from +0.38 to +1.23 eV. Within 1.5 eV of the Fermi level it is lowest (0.32) at +0.10 eV."]}, "run_times": {"this_property": ["Our DFT code, r²SCAN single point with density of states (12 atoms, 10×10×10 k-mesh, 18×18×18 k-mesh for the density of states, spin-polarised): 7.3 min on 16 vCPUs (AMD EPYC)."]}}